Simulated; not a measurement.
{"formula": "Ta2Nb5", "space_group": "I4/mmm", "property": "relaxed structure and formation energy", "method": {"name": "r²SCAN", "program": "dft", "known_error": "On alloys and other crystals with few anions or none in our tests, it missed measured formation enthalpies by 0.05 eV per atom and volumes by 1.5% on average. Its competing phases and elements may have used any of our builds. Put on one zero, their energies agreed within 0.13 meV per atom in nine of ten, but about one magnetic run in fifty ended in another state."}, "notes": ["A learned potential took the relaxation's first steps, and DFT finished it. No distortion of lower symmetry was looked for, except any that an order of spins or orbitals brings, so the crystal may be unstable against one.", "The values with spin–orbit coupling rest on a further run, with no atom moved. All the others leave it out.", "The hull is built from a list of measured and predicted phases of these elements, in the same method. Most of those were relaxed by a learned potential and then loosely by DFT, which in a few left the potential's cell as it was.", "In our tests the cohesive energies of 22 transition metals missed by 0.4 eV per atom on average, and a compound carries its elements' errors in proportion.", "The states at the Fermi level are averaged over about 0.1 eV.", "A label such as Nb1 counts that element's sites, in the structure's order.", "The formation energy is relative to bcc Ta and bcc Nb."], "caution": "Some of these results are doubtful; see the notes after them.", "values": {"formation_energy_eV_per_atom": -0.002, "energy_above_hull_meV_per_atom": 2, "cohesive_energy_eV_per_atom": 6.87, "band_gap_eV": 0.0, "states_at_fermi_level_per_eV_per_atom": 1.32, "unenhanced_sommerfeld_coefficient_mJ_per_K2_per_mol_of_atoms": 3.11, "density_g_per_cm3": 10.88, "volume_Å3_per_atom": 18.02, "magnetic_order": "none", "formation_energy_with_spin_orbit_eV_per_atom": -0.003, "band_gap_with_spin_orbit_eV": 0.0, "states_at_fermi_level_with_spin_orbit_per_eV_per_atom": 1.33, "dimensions_of_bonding": 3, "is_polar": false, "nearest_neighbours_Å": {"Nb–Nb": 2.85, "Ta–Nb": 2.86}, "neighbours": {"Ta": "6 Nb (4 at 2.86, 1 at 3.30 and 1 at 3.33 Å) and 8 Ta (4 at 2.87 and 4 at 3.30 Å)", "Nb1": "14 Nb (8 at 2.86 and 6 at 3.30 Å)", "Nb2": "9 Nb (4 at 2.85 and 5 at 3.30 Å) and 5 Ta (4 at 2.86 and 1 at 3.33 Å)", "Nb3": "13 Nb (8 at 2.85 to 2.86 and 5 at 3.30 to 3.31 Å) and 1 Ta at 3.30 Å"}, "lowest_mixture_of_other_formulas": [{"formula": "Ta3Nb13", "space_group": "Amm2", "share_of_atoms": 0.538, "formation_energy_eV_per_atom": -0.003, "structure_is_from": "Alexandria"}, {"formula": "Ta2Nb3", "space_group": "C2/m", "share_of_atoms": 0.462, "formation_energy_eV_per_atom": -0.005, "structure_is_by_analogy": true}], "energy_above_that_mixture_meV_per_atom": 2}, "structure": {"cell": {"a": 3.3, "c": 23.168}, "sites": [["Ta", "4e", 0, 0, 0.2861], ["Nb", "2a", 0, 0, 0], ["Nb", "4e", 0, 0, 0.1425], ["Nb", "4e", 0, 0, 0.4285]], "relaxed_in": "r²SCAN", "before_relaxation": {"source": "a calculated one from the Alexandria database", "space_group": "I4/mmm", "cell": {"a": 3.31, "c": 23.272}, "sites": [["Ta", "4e", 0, 0, 0.286], ["Nb", "2a", 0, 0, 0], ["Nb", "4e", 0, 0, 0.1425], ["Nb", "4e", 0, 0, 0.4286]]}}, "notes_on_the_results": {"notes": ["Another structure of this formula, one built by analogy with a form of Ta₂Nb₃W₂, in space group C2/m, lies 1 meV per atom above the crystal, which counts as a tie, and has nearly the same volume.", "The relaxed crystal is itself among the listed phases, one from Alexandria.", "No lower state came from starting with parallel or opposed spins."]}, "run_times": {"relaxation_and_ground_state": ["The learned potential PET-MAD, first guess at the structure, which DFT may not use (7 atoms): 12 s on 4 vCPUs (AMD EPYC).", "r²SCAN single point, 21 runs: from 5 s (7 atoms, 81 k-points, spin-polarised) to 37 s (14 atoms, 128 k-points, spin-polarised, light settings) on 4 vCPUs (AMD EPYC), summing to 3.5 min.", "r²SCAN relaxation, 2 runs (7 atoms, 5 steps): 12 s (675 k-points) and 15 s (288 k-points) on 4 vCPUs (Intel Xeon).", "r²SCAN single point with band energies (7 atoms, 400 k-points, bands at 157 k-points): 10 s on 4 vCPUs (AMD EPYC).", "r²SCAN single point with density of states (7 atoms, 243 k-points, 1,944-point k-mesh for the density of states): 9 s on 4 vCPUs (AMD EPYC).", "r²SCAN+SOC single point with density of states (7 atoms, 243 k-points, 1,944-point k-mesh for the density of states): 11 s on 16 vCPUs (AMD EPYC).", "Together these used 21 vCPU-minutes."]}}